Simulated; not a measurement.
{"title": "A matched pair for the selective deposition of HfO₂: Hf(NMe₂)₄, with Hacac as the inhibitor, on W(110) and on TiO₂", "precursor": "Hf(NMe₂)₄ [tetrakis(dimethylamido)hafnium]", "inhibitor": "Hacac [acetylacetone (enol)]", "co-reactant": "H₂O [water]", "series": ["Selective deposition: Hf(NMe₂)₄ [tetrakis(dimethylamido)hafnium], after each inhibitor, on two surfaces. The first is bare W(110), and the second is amorphous TiO₂ with 4.1 OH per nm²", "Selective deposition: Hf(NMe₂)₄ [tetrakis(dimethylamido)hafnium], after Hacac [acetylacetone (enol)], on two surfaces. The first is bare W(110), and the second is each member in turn"], "method": "Plane-wave PAW DFT, on periodic slabs. Learned potentials quenched any glass and proposed the poses and paths, and r²SCAN+rVV10 refined the lowest, so it gives the structures, bond lengths and charges. The other functionals' energies are single points on those structures, with hybrids only where the slab has a gap. A lower pose or path may exist, and only a few sorts of first reaction were searched. On a layer those were up to three sorts at what is left of the surface, and one attack on the inhibitor.", "known_errors": "Such calculations failed our test of whether they predict a measured selectivity. A kinetic rule, which we fixed beforehand, turned their energies into a call of growth on one surface, on the other, or with no selectivity. It was right for 22 of 50 published cases (44%), where always saying “no selectivity” is right for 25. Of the 25 selective cases it got 6 and had 3 backwards, and it called 9 of the other 25 selective. Where all the functionals agreed it was right for 19 of 38. On 24 further cases it got 11, as does that same guess. This tests the slabs, the energies and that rule together, and says nothing of any one energy's accuracy. The simpler comparisons of rates that are given here weren't tested themselves, and neither they nor the methods' agreement should be read as a forecast of whether or where a film grows. Each surface is one small, ideal patch, which is taken to stay as it is. A rate is that of the most reactive site that was found, however scarce, so a face with few such sites can seem as reactive as one with many. Steps, grain boundaries, dirt, later reactions, the precursor's decomposition in the gas and the growth of nuclei are left out, so a ratio of first steps' rates isn't a film's selectivity. This method's transition states missed our check against measurements: r²SCAN+rVV10 put 18 of 19, mostly of small molecules on silicon and metals, lower against the gas than experiments do, and was off by 0.38 eV on average (76% of their mean size, or 3.7 decades in a rate at 250 °C), and rev-vdW-DF2 by 0.30 eV (59%). A second check judged r²SCAN+rVV10's mean errors by pass marks that we fixed beforehand. Its measurements are mostly of small molecules, and its desorptions mostly of weakly bound ones, near 200 K. The 55 free-energy barriers to desorption from metals were 22% off, mostly too high, which passes, but is no better than guessing one value for all (rev-vdW-DF2 was 30% off, mostly too low, and misses). Without Au and Ag r²SCAN+rVV10's error is 32%, which would miss. The 31 on bare oxides and graphite were 18% off, which passes (rev-vdW-DF2 was 29% off, and misses). The 20 prefactors of desorption were 1.5 decades off, mostly too high, which only just passes, but is no better than guessing one value for all. The 16 free-energy barriers to a first reaction on metals were 26% off, mostly too low, which misses (rev-vdW-DF2 was 26% off, mostly too low, and misses). The 14 free-energy barriers to a layer's decomposition on metals were 51% off, mostly too high, which misses, and is no better than guessing one value for all (rev-vdW-DF2 was 50% off, and misses). The worst was four times too high, in a perfect layer that left its fragments no free site, and 3 more layers gave no value. The 10 chances that a precursor reacts at a collision were 4.2 decades off, too high in 8, which misses, and is no better than guessing one value for all (rev-vdW-DF2 was 4.0 decades off, too high in 8, and misses). About half of those references are our estimates from the dose that saturates a face, whereas the calculation is for its best site. The 12 chances that H₂ or CH₄ reacts at a collision with a metal were 1.6 decades off, too high in 12, which passes (rev-vdW-DF2 was 1.0 decades off, too high in 10, and passes). The 43 full layers' densities were 27% off, which misses. On metals the outcome was right for 42 of 43 molecules that react on heating, and 18 of 27 that leave whole, which misses. Another 5 of its slowest cases hadn't ended. No rate was checked for a precursor of Mo, Ru or Hf, on a native oxide, or for any precursor on a layer.", "definitions": "Energies are electronic ones, in eV, with no zero-point term. A binding energy, a top and a reaction energy count from the surface and the molecule apart, and are negative where they lie lower. A reaction's top is its highest saddle, or what stands in for one, and its products may lie higher still. Its barrier is that top above the whole molecule's bound state, as it's given. No barrier was searched between that state and the gas or a path's start, so the desorption barrier is taken as the binding's size. A reaction's values are those of the site where its path was followed, and its product may lie lower at another. A table of the fastest reaction's rates takes each method's own fastest at each temperature. But on a layer each reaction's way in from the gas was followed too, and gives the top where it's the harder step. A layer's loss counts from the intact layer, with any co-reactant apart. It's that of one of the better-held molecules, so a weaker one may go sooner, and the last ones later. A method that has no value for it is given r²SCAN+rVV10's in the fates. Those and the uptakes are a freshly dosed layer's, before any co-reactant. A star marks what is bound to the surface, and ·H a molecule or ligand that has taken up a hydrogen.", "rates": {"about": "Rates are by transition-state theory, from each named method's energies on r²SCAN+rVV10's structures, with a value for each temperature. The spread is the range of the methods' logarithms. rev-vdW-DF2 and optB88-vdW are close kin, so their agreement shows little. Gases are ideal, with their translation, rigid rotation, symmetry number and spin. Calculated vibrations are r²SCAN+rVV10's harmonic ones, of the whole molecule and of the surface's light atoms that it engages. A small imaginary one counts as real, and any under 50 cm⁻¹ is raised to that. Estimated vibrations come from a rule of ours, which turns a gas's rigid motions into soft vibrations and is fitted to calculated ones, so their prefactors are only typical ones. On 919 calculated states, most of them outside that fit, it misses the free energy's thermal part by 12% on average (about 13-fold in a rate at 280 °C), and by far more with bulky ligands, so it's shifted to match a like calculated state where there is one. For a bulky precursor that is bonded or reacting on an insulator's layer, that shift instead comes from fits of ours to how tightly its structure is held, made on about 4,000 calculated states. With each face left out in turn, they miss those states' thermal part by 5% on average (about threefold in a rate at 250 °C). They're less sure in the most crowded states, and at a top that is no saddle. On a conductor's layer the same fits are used, and are less sure, since they were made on insulators. They're corrected there by half of their mean miss on the clean face, for that precursor or else for others. Every site is taken to cover 0.2 nm², to match the calculated one, to ignore its neighbours and to trap each molecule that strikes it while it's empty. Desorption follows from that by detailed balance. “At once” marks a constant over kT/h, about 10¹³ s⁻¹, where this theory fails and no spread is given. A reaction's rate is how fast an unreacted site is converted for good, if that were its only reaction. A product can fall back until its by-product leaves, or until a further step uses it up, which is assumed to take a second. Only the time that a site spends unreacted is counted, so a rate can exceed that step's. A reaction with no barrier, whose product lies below the bound molecule, is taken straight from the gas, with no wait as that molecule, so its rate is an upper limit. A layer's group that leaves as a molecule counts as lost only once it's in the gas. An H atom that splits off an arriving molecule on a metal is assumed not to return. The rate includes the wait for a molecule, so it can't exceed the collisions, and methods that all reach that limit may still differ on the barrier. Tunnelling, other conformers and a weakly bound molecule's free gliding are left out, so the spread isn't the whole error. These are single steps on an ideal face, and not rates of growth.", "celsius": [150, 250, 350], "pressures_Pa": {"precursor": 10, "inhibitor": 100, "co-reactant": 100}}, "surfaces": {"W(110)": {"is": "bare W(110)", "work_function_eV": {"r²SCAN+rVV10": 4.99}}, "TiO₂": {"is": "amorphous TiO₂ with 4.1 OH per nm²", "note": "This is one patch of 1.5 nm² of one glass, whose sites differ from each other and from other patches'. It has a hollow about 5 Å deep. In r²SCAN+rVV10 its three water molecules gain 1.35, 1.05 and 0.44 eV in turn, so the last is too weakly bound to stay even in moist air, and the second would probably desorb in a hot, dry reactor.", "slab's_band_edges_from_the_vacuum_eV": {"r²SCAN+rVV10": {"highest_filled": -7.82, "lowest_empty": -4.6}, "HSE06-D3(BJ)": {"highest_filled": -8.55, "lowest_empty": -4.15}}}}, "precursor_on_the_clean_surfaces": {"W(110)": {"cell": "1.13 nm², 64 atoms before the gas, 3×3 k-points and 510 eV", "whole_molecule": {"held_by": "3 bonds between its Hf and the face's W and 3 bonds between its N and the face's W", "shortest_distances_Å": {"its Hf to the face's W": 2.97, "its N to the face's W": 2.3}, "its_most_stretched_bond": "Hf–N, by 7%", "bader_charge_of_the_bound_molecule_e": -0.37, "binding_energy_eV": {"r²SCAN+rVV10": -4.02, "rev-vdW-DF2": -3.41, "optB88-vdW": -3.36, "spread": "0.66 eV (16%)"}, "vibrations": "calculated", "desorption": {"log10_prefactor_per_second_at_250_C": 23.8, "log10_rate_constant_per_second": {"r²SCAN+rVV10": [-23.7, -14.6, -8.5], "rev-vdW-DF2": [-16.6, -8.8], "optB88-vdW": [-15.9, -8.3]}}}, "fastest_reaction_by_r²SCAN+rVV10_at_250_C": {"equation": "Hf(NMe₂)₄ → C₈H₂₃HfN₄* + H*, by C–H scission", "sort": "scission of one of its C–H bonds", "lengths_at_its_top_Å": {"C–H, parting": 1.48}, "bader_charge_of_the_gas's_atoms_at_its_end_e": -1.24, "barrier_eV": {"r²SCAN+rVV10": 0.4, "rev-vdW-DF2": 0.37, "optB88-vdW": 0.44, "spread": "0.07 eV (18%)"}, "vibrations": "calculated", "log10_prefactor_per_second_at_250_C": 13.2}, "log10_rate_of_the_fastest_reaction_per_site_per_second": {"r²SCAN+rVV10": [4.1, 4.1, 4.0], "rev-vdW-DF2": [4.1, 4.1, 4.0], "optB88-vdW": [4.1, 4.1, 4.0], "spread": [0.0, 0.0, 0.0]}, "other_reactions": [{"equation": "Hf(NMe₂)₄ → Hf(NMe₂)₃* + NMe₂*", "doubts": ["Some of these results are doubtful; see the notes after them."], "notes_on_the_results": {"doubts": ["At 250 °C its product mostly falls back.", "One of its bonds parts where no saddle was located, so its saddle is that of another stage."]}}]}, "TiO₂": {"cell": "1.46 nm², 117 atoms before the gas, 1×1 k-points and 540 eV", "whole_molecule": {"held_by": "2 bonds between its Hf and the face's O and 2 bonds between its N and the face's Ti", "shortest_distances_Å": {"its Hf to the face's O": 2.23, "its N to the face's Ti": 2.18}, "its_most_stretched_bond": "Hf–N, by 9%", "bader_charge_of_the_bound_molecule_e": 0.35, "binding_energy_eV": {"r²SCAN+rVV10": -2.51, "rev-vdW-DF2": -2.01, "optB88-vdW": -2.36, "HSE06-D3(BJ)": -2.49, "spread": "0.50 eV (20%)"}, "vibrations": "calculated", "desorption": {"log10_prefactor_per_second_at_250_C": 24.6, "log10_rate_constant_per_second": {"r²SCAN+rVV10": [-3.0, 2.3, 5.8], "rev-vdW-DF2": [2.9, 7.0, 9.8], "optB88-vdW": [-1.3, 7.0], "HSE06-D3(BJ)": [-2.9, 2.4, 5.9]}}}, "fastest_reaction_by_r²SCAN+rVV10_at_250_C": {"equation": "O–H* + Hf(NMe₂)₄ → O–Hf(NMe₂)₃* + HNMe₂", "sort": "exchange of its NMe₂ with the face's O–H", "lengths_at_its_top_Å": {"O–H, parting": 1.0, "H–N, forming": 1.8, "Hf–O, forming": 2.43}, "barrier_eV": {"r²SCAN+rVV10": 0.32, "rev-vdW-DF2": 0.24, "optB88-vdW": 0.19, "HSE06-D3(BJ)": 0.17, "spread": "0.15 eV (47%)"}, "reaction_energy_with_the_by_product_in_the_gas_eV": {"r²SCAN+rVV10": -1.97, "rev-vdW-DF2": -1.65, "optB88-vdW": -1.91, "HSE06-D3(BJ)": -2.11, "spread": "0.46 eV (23%)"}, "desorption_barrier_of_the_by_product_eV": {"r²SCAN+rVV10": 1.4, "rev-vdW-DF2": 1.25, "optB88-vdW": 1.41, "HSE06-D3(BJ)": 1.38, "spread": "0.16 eV (11%)"}, "vibrations": "calculated", "log10_prefactor_per_second_at_250_C": 14.7}, "log10_rate_of_the_fastest_reaction_per_site_per_second": {"r²SCAN+rVV10": [4.1, 4.1, 4.0], "rev-vdW-DF2": [4.1, 4.1, 4.0], "optB88-vdW": [4.1, 4.1, 4.0], "HSE06-D3(BJ)": [4.1, 4.1, 4.0], "spread": [0.0, 0.0, 0.0]}, "other_reactions": [{"equation": "Hf(NMe₂)₄ → Hf(NMe₂)₃* + NMe₂*", "notes_on_the_results": {"doubts": ["At 250 °C its product mostly falls back."]}}]}}, "inhibitor_on_the_clean_surfaces": {"W(110)": {"cell": "1.13 nm², 64 atoms before the gas, 3×3 k-points and 540 eV", "whole_molecule": {"held_by": "2 bonds between its O and the face's W and 6 bonds between its C and the face's W", "shortest_distances_Å": {"its O to the face's W": 2.01, "its C to the face's W": 2.2}, "its_most_stretched_bond": "C–O, by 11%", "bader_charge_of_the_bound_molecule_e": -1.36, "binding_energy_eV": {"r²SCAN+rVV10": -3.12, "rev-vdW-DF2": -2.61, "optB88-vdW": -2.42, "spread": "0.70 eV (22%)"}, "vibrations": "calculated", "desorption": {"log10_prefactor_per_second_at_250_C": 20.7, "log10_rate_constant_per_second": {"r²SCAN+rVV10": [-16.9, -9.7, -4.8], "rev-vdW-DF2": [-10.7, -4.7, -0.6], "optB88-vdW": [-8.5, -2.9, 0.9], "spread": [8.4, 6.8, 5.7]}}}, "fastest_reaction_by_r²SCAN+rVV10_at_250_C": {"equation": "Hacac → C₅H₇O₂* + H*, by C–H scission", "doubts": ["Some of these results are doubtful; see the notes after them."], "sort": "scission of one of its C–H bonds", "lengths_at_its_top_Å": {"C–H, parting": 1.46}, "bader_charge_of_the_gas's_atoms_at_its_end_e": -1.91, "barrier_eV": {"r²SCAN+rVV10": 0.19, "rev-vdW-DF2": 0.18, "optB88-vdW": 0.21, "spread": "0.03 eV (16%)"}, "reaction_energy_eV": {"r²SCAN+rVV10": -3.79, "optB88-vdW": -3.02}, "vibrations": "calculated", "log10_prefactor_per_second_at_250_C": 13.2, "notes_on_the_results": {"doubts": ["Its reaction energy is that of a lower form of the product, to which no way was calculated."]}}, "other_reactions": [{"equation": "Hacac → acac* + H*, by O–H scission", "r²SCAN+rVV10": {"reaction_energy_eV": -4.42}}]}, "TiO₂": {"cell": "1.46 nm², 117 atoms before the gas, 1×1 k-points and 540 eV", "whole_molecule": {"held_by": "2 bonds between its O and the face's Ti and 1 hydrogen bond between its H and the face's O", "shortest_distances_Å": {"its O to the face's Ti": 2.09, "its H to the face's O": 1.4}, "its_most_stretched_bond": "O–H, by 3%", "bader_charge_of_the_bound_molecule_e": 0.04, "binding_energy_eV": {"r²SCAN+rVV10": -1.24, "rev-vdW-DF2": -0.96, "optB88-vdW": -1.19, "HSE06-D3(BJ)": -1.18, "ωB97M-V": -1.22, "spread": "0.28 eV (23%)"}, "vibrations": "calculated", "desorption": {"log10_prefactor_per_second_at_250_C": 18.5, "log10_rate_constant_per_second": {"r²SCAN+rVV10": [4.7, 7.4, 9.1], "rev-vdW-DF2": [8.1, 10.1, 11.4], "optB88-vdW": [5.3, 7.9, 9.5], "HSE06-D3(BJ)": [5.5, 8.0, 9.7], "ωB97M-V": [4.9, 7.5, 9.3], "spread": [3.4, 2.7, 2.3]}}}, "fastest_reaction_by_r²SCAN+rVV10_at_250_C": {"equation": "OH* + Hacac → acac* + H₂O", "doubts": ["Some of these results are doubtful; see the notes after them."], "sort": "condensation of its O–H with the face's O–H group", "lengths_at_its_top_Å": {"O–H, parting": 1.11, "H–O, forming": 1.31, "Ti–O, forming": 2.32}, "barrier_eV": {"r²SCAN+rVV10": 0.0, "rev-vdW-DF2": 0.01, "optB88-vdW": 0.01, "HSE06-D3(BJ)": 0.01, "ωB97M-V": 0.03, "spread": "0.03 eV"}, "reaction_energy_with_the_by_product_in_the_gas_eV": {"r²SCAN+rVV10": -0.07, "rev-vdW-DF2": 0.06, "optB88-vdW": -0.11, "HSE06-D3(BJ)": -0.06, "ωB97M-V": -0.01, "spread": "0.17 eV"}, "desorption_barrier_of_the_by_product_eV": {"r²SCAN+rVV10": 1.3, "rev-vdW-DF2": 1.12, "optB88-vdW": 1.19, "HSE06-D3(BJ)": 1.22, "ωB97M-V": 1.31, "spread": "0.19 eV (15%)"}, "vibrations": "calculated and estimated", "log10_prefactor_per_second_at_250_C": 12.9, "notes_on_the_results": {"doubts": ["Its rate has the by-product leave before the product takes its settled form. If the two go together, the reaction may last more readily than its rate says, by up to 1.6 decades in r²SCAN+rVV10 at 250 °C."]}}, "other_reactions": [{"equation": "Hacac → acac* + H*, by O–H scission", "r²SCAN+rVV10": {"reaction_energy_eV": -1.39}, "notes_on_the_results": {"doubts": ["No barrier was found.", "At 250 °C its product mostly falls back."]}}]}}, "inhibitor_layers": {"W(110)": {"form": "a layer of C₅H₇O₂ from Hacac, held by C–W and O–W bonds (Hacac → C₅H₇O₂* + ½ H₂)", "molecules_in_the_cell": 4, "molecules_per_nm2": 2.7, "height_Å": 4.1, "bonds_to_the_face": {"C–W": {"for_each_molecule": 4.0, "mean_Å": 2.34}, "O–W": {"for_each_molecule": 4.5, "mean_Å": 2.16}}, "share_of_the_face_hidden_from_above": 0.91, "widest_opening_from_above_Å": 1.3, "widest_opening_with_one_missing_Å": 5.1, "energy_of_adding_the_first_eV": {"r²SCAN+rVV10": -3.42, "rev-vdW-DF2": -3.03, "optB88-vdW": -3.04, "spread": "0.39 eV (11%)"}, "loss_by_H₂O": {"equation": "C₅H₇O₂* + H₂O → Hacac + OH*", "doubts": ["Some of these results are doubtful; see the notes after them."], "top_eV": {"r²SCAN+rVV10": 0.13, "rev-vdW-DF2": 0.26, "optB88-vdW": 0.24, "spread": "0.13 eV (100%)"}, "note": "In r²SCAN+rVV10 its top is crossed far faster than this, and the rate is set by the escape of what leaves.", "reaction_energy_with_the_by_product_adsorbed_eV": {"r²SCAN+rVV10": 0.06, "rev-vdW-DF2": 0.15, "optB88-vdW": 0.13, "spread": "0.09 eV"}, "reaction_energy_with_the_by_product_in_the_gas_eV": {"r²SCAN+rVV10": 2.45, "rev-vdW-DF2": 2.14, "optB88-vdW": 2.11, "spread": "0.34 eV (14%)"}, "the_same_with_the_product_settled_to_a_lower_form_which_the_rates_do_not_use_eV": {"r²SCAN+rVV10": 1.88, "rev-vdW-DF2": 1.63, "optB88-vdW": 1.62, "spread": "0.26 eV (14%)"}, "vibrations": "calculated", "notes_on_the_results": {"doubts": ["The layer is crowded, in that its weakest molecule gains 0.5 eV less than a lone one in r²SCAN+rVV10. Any one molecule's loss can relieve that, so a fast loss may only thin the layer."]}}}, "TiO₂": {"form": "a layer of C₅H₇O₂ from Hacac, held by O–Ti bonds, in place of some of the face's OH (Hacac + OH* → C₅H₇O₂* + H₂O)", "doubts": ["Some of these results are doubtful; see the notes after them."], "molecules_in_the_cell": 3, "molecules_per_nm2": 2.0, "height_Å": 3.3, "bonds_to_the_face": {"O–Ti": {"for_each_molecule": 2.0, "mean_Å": 2.01}}, "share_of_the_face_hidden_from_above": 0.64, "widest_opening_from_above_Å": 4.3, "widest_opening_with_one_missing_Å": 6.5, "face's_protons_left_in_the_cell": {"O–H": 3}, "energy_of_adding_the_first_eV": {"r²SCAN+rVV10": -1.05, "rev-vdW-DF2": -0.87, "optB88-vdW": -1.04, "HSE06-D3(BJ)": -1.08, "ωB97M-V": -1.09, "spread": "0.22 eV (21%)"}, "loss_by_heat": {"equation": "C₅H₇O₂* + H* → Hacac", "doubts": ["Some of these results are doubtful; see the notes after them."], "top_eV": {"rev-vdW-DF2": 0.4, "optB88-vdW": 0.34, "HSE06-D3(BJ)": 0.39, "ωB97M-V": 0.49}, "note": "In r²SCAN+rVV10 its top is crossed far faster than this, and the rate is set by the escape of what leaves.", "reaction_energy_with_the_by_product_adsorbed_eV": {"rev-vdW-DF2": 0.27, "optB88-vdW": 0.2, "HSE06-D3(BJ)": 0.27, "ωB97M-V": 0.29}, "reaction_energy_with_the_by_product_in_the_gas_eV": {"r²SCAN+rVV10": 1.89, "rev-vdW-DF2": 1.53, "optB88-vdW": 1.81, "HSE06-D3(BJ)": 1.9, "ωB97M-V": 2.01, "spread": "0.48 eV (25%)"}, "vibrations": "calculated", "log10_rate_per_molecule_per_second": {"r²SCAN+rVV10": [-2.7, 1.3, 4.1], "rev-vdW-DF2": [1.6, 4.8, 7.0], "optB88-vdW": [-1.7, 2.1, 4.7], "HSE06-D3(BJ)": [-2.9, 1.2, 4.0], "ωB97M-V": [-4.1, 0.2, 3.1], "spread": [5.7, 4.6, 3.9]}, "notes_on_the_results": {"doubts": ["A stretch of its way has no located saddle, and a higher one may lie there.", "The layer is crowded, in that its weakest molecule gains 1.0 eV less than a lone one in r²SCAN+rVV10. Any one molecule's loss can relieve that, so a fast loss may only thin the layer."]}}, "loss_by_H₂O": {"equation": "C₅H₇O₂* + H₂O → Hacac + OH*", "doubts": ["Some of these results are doubtful; see the notes after them."], "top_eV": {"rev-vdW-DF2": 0.06, "optB88-vdW": -0.02, "HSE06-D3(BJ)": 0.05, "ωB97M-V": 0.06}, "reaction_energy_with_the_by_product_in_the_gas_eV": {"rev-vdW-DF2": 0.66, "optB88-vdW": 0.88, "HSE06-D3(BJ)": 0.85, "ωB97M-V": 0.9}, "vibrations": "calculated", "notes_on_the_results": {"doubts": ["The layer is crowded, in that its weakest molecule gains 1.0 eV less than a lone one in r²SCAN+rVV10. Any one molecule's loss can relieve that, so a fast loss may only thin the layer."]}}, "notes_on_the_results": {"doubts": ["Its first molecule's energy is -1.05 eV in r²SCAN+rVV10, where the separate calculation of its reactions on the clean face gave -0.50, at another site or in another pose or cell."]}}}, "precursor_on_a_full_layer": {"W(110)": {"cell": "1.48 nm², with 140 atoms in the slab and its layer, 2×2 k-points and a cutoff of 540 eV", "whole_molecule": {"held_by": "no bond or hydrogen bond, going by distances", "shortest_distances_Å": {"its Hf to an inhibitor's H": 3.19}, "bader_charge_of_the_bound_molecule_e": 0.02, "binding_energy_eV": {"r²SCAN+rVV10": -0.78, "rev-vdW-DF2": -0.64, "optB88-vdW": -0.93, "spread": "0.29 eV (37%)"}, "vibrations": "estimated", "desorption": {"log10_prefactor_per_second_at_250_C": 19.1, "log10_rate_constant_per_second": {"r²SCAN+rVV10": [11.1, 12.6, "at once"], "rev-vdW-DF2": [12.8, "at once", "at once"], "optB88-vdW": [9.3, 11.2, 12.5], "spread": [3.5, null, null]}}}, "fastest_reaction_by_r²SCAN+rVV10_at_250_C": {"equation": "Hf(NMe₂)₄ → C₈H₂₃HfN₄* + H*, by C–H scission", "doubts": ["Some of these results are doubtful; see the notes after them."], "sort": "scission of one of its C–H bonds", "lengths_at_its_top_Å": {"C–H, parting": 1.71}, "barrier_eV": {"r²SCAN+rVV10": 1.78, "rev-vdW-DF2": 1.83, "optB88-vdW": 1.87, "spread": "0.09 eV (5%)"}, "top_eV": {"r²SCAN+rVV10": 0.99, "rev-vdW-DF2": 1.19, "optB88-vdW": 0.94, "spread": "0.25 eV (25%)"}, "reaction_energy_eV": {"r²SCAN+rVV10": 0.07, "rev-vdW-DF2": 0.27, "optB88-vdW": 0.01, "spread": "0.26 eV"}, "vibrations": "estimated", "log10_prefactor_per_second_at_250_C": 10.7, "notes_on_the_results": {"doubts": ["By r²SCAN+rVV10 at 250 °C its H could return within a second, so its rate holds only if that H is carried off.", "Its saddle wasn't followed down to the reactants and the products.", "Its product has a HfC₈H₂₃N₄ with no bond to the face or the layer. Whether that would stay wasn't calculated."]}}, "log10_rate_of_the_fastest_reaction_per_site_per_second": {"r²SCAN+rVV10": [-15.1, -13.1, -11.7], "rev-vdW-DF2": [-17.5, -15.0, -13.3], "optB88-vdW": [-14.4, -12.5, -11.2], "spread": [3.1, 2.5, 2.1]}, "other_reactions": [{"equation": "Hf(NMe₂)₄ → Hf(NMe₂)₃* + NMe₂*", "doubts": ["Some of these results are doubtful; see the notes after them."], "r²SCAN+rVV10": {"reaction_energy_eV": -0.08}, "notes_on_the_results": {"doubts": ["Its saddle wasn't followed down to the reactants and the products.", "The search moved inhibitors by up to 1.8 Å across the face, and the energies include that. No barrier to those moves was calculated, so the layer may block more than this shows."]}}]}, "TiO₂": {"note": "These take the layer as given, though r²SCAN+rVV10 doesn't show it to stay at 250 or 350 °C.", "cell": "1.46 nm², with 153 atoms in the slab and its layer, 1×1 k-points and a cutoff of 540 eV", "not_searched": ["The clean face's reaction Hf(NMe₂)₄ → Hf(NMe₂)₃* + NMe₂* wasn't searched here.", "The products of an attack at the O that anchors the inhibitor, with a ligand going to the face's Ti were only the bound precursor, with a bridging ligand."], "whole_molecule": {"held_by": "bonding of its Hf to the face's O, bonding of its N to the face's Ti and bonding of its Hf to an inhibitor's O", "shortest_distances_Å": {"its Hf to an inhibitor's O": 2.46, "its N to the face's Ti": 2.26, "its Hf to the face's O": 2.25}, "height_of_its_Hf_above_the_undisturbed_layer's_highest_heavy_atom_Å": -0.6, "bader_charge_of_the_bound_molecule_e": 0.2, "binding_energy_eV": {"r²SCAN+rVV10": -1.22, "rev-vdW-DF2": -0.8, "optB88-vdW": -1.31, "HSE06-D3(BJ)": -1.17, "spread": "0.51 eV (42%)"}, "vibrations": "estimated", "desorption": {"log10_rate_constant_per_second": {"r²SCAN+rVV10": [11.2, "at once", "at once"], "rev-vdW-DF2": ["at once", "at once", "at once"], "optB88-vdW": [10.1, 12.8, "at once"], "HSE06-D3(BJ)": [11.8, "at once", "at once"]}}}, "fastest_reaction_by_r²SCAN+rVV10_at_250_C": {"equation": "O–H* + Hf(NMe₂)₄ → O–Hf(NMe₂)₃* + HNMe₂", "sort": "exchange of its NMe₂ with the face's O–H", "lengths_at_its_top_Å": {"O–H, parting": 1.07, "H–N, forming": 1.48, "Hf–O, forming": 2.22}, "barrier_eV": {"r²SCAN+rVV10": 0.65, "rev-vdW-DF2": 0.62, "optB88-vdW": 0.61, "HSE06-D3(BJ)": 0.72, "spread": "0.11 eV (17%)"}, "top_eV": {"r²SCAN+rVV10": -0.57, "rev-vdW-DF2": -0.18, "optB88-vdW": -0.71, "HSE06-D3(BJ)": -0.45, "spread": "0.53 eV (93%)"}, "reaction_energy_with_the_by_product_in_the_gas_eV": {"r²SCAN+rVV10": -1.43, "rev-vdW-DF2": -1.2, "optB88-vdW": -1.61, "HSE06-D3(BJ)": -1.56, "spread": "0.41 eV (29%)"}, "desorption_barrier_of_the_by_product_eV": {"r²SCAN+rVV10": 0.62, "rev-vdW-DF2": 0.38, "optB88-vdW": 0.55, "HSE06-D3(BJ)": 0.45, "spread": "0.24 eV (39%)"}, "vibrations": "calculated and estimated", "log10_prefactor_per_second_at_250_C": 13.6}, "log10_rate_of_the_fastest_reaction_per_site_per_second": {"r²SCAN+rVV10": [-0.8, -2.0, -2.7], "rev-vdW-DF2": [-5.4, -5.7, -5.9], "optB88-vdW": [0.8, -0.7, -1.7], "HSE06-D3(BJ)": [-2.3]}}}, "precursor_on_a_layer_with_one_molecule_missing": {"W(110)": {"cell": "1.48 nm², with 126 atoms in the slab and its layer, 2×2 k-points and a cutoff of 540 eV", "not_searched": ["No further reaction was searched, since in the learned potential the precursor reacts freely with the face itself."], "whole_molecule": {"held_by": "no bond or hydrogen bond, going by distances", "shortest_distances_Å": {"its H to the face's W": 2.52}, "height_of_its_Hf_above_the_undisturbed_layer's_highest_heavy_atom_Å": 2.5, "bader_charge_of_the_bound_molecule_e": 0.0, "binding_energy_eV": {"r²SCAN+rVV10": -0.92, "rev-vdW-DF2": -0.73, "optB88-vdW": -0.99, "spread": "0.26 eV (28%)"}, "vibrations": "estimated", "desorption": {"log10_prefactor_per_second_at_250_C": 19.1, "log10_rate_constant_per_second": {"r²SCAN+rVV10": [9.5, 11.3, 12.6], "rev-vdW-DF2": [11.8, "at once", "at once"], "optB88-vdW": [8.6, 10.6, 12.0], "spread": [null, null]}}}, "fastest_reaction_by_r²SCAN+rVV10_at_250_C": {"equation": "Hf(NMe₂)₄ → C₈H₂₃HfN₄* + H*, by C–H scission", "doubts": ["Some of these results are doubtful; see the notes after them."], "sort": "scission of one of its C–H bonds", "lengths_at_its_top_Å": {"C–H, parting": 1.57}, "barrier_eV": {"r²SCAN+rVV10": 0.4, "rev-vdW-DF2": 0.4, "optB88-vdW": 0.49, "spread": "0.09 eV (22%)"}, "top_eV": {"r²SCAN+rVV10": -0.51, "rev-vdW-DF2": -0.33, "optB88-vdW": -0.5, "spread": "0.18 eV (35%)"}, "reaction_energy_eV": {"r²SCAN+rVV10": -1.48, "rev-vdW-DF2": -1.13, "optB88-vdW": -1.3, "spread": "0.35 eV (24%)"}, "vibrations": "estimated", "log10_prefactor_per_second_at_250_C": 12.1, "notes_on_the_results": {"doubts": ["By r²SCAN+rVV10 at 250 °C its H could return within a second, so its rate holds only if that H is carried off."]}}, "log10_rate_of_the_fastest_reaction_per_site_per_second": {"r²SCAN+rVV10": [2.7, 1.8], "rev-vdW-DF2": [1.9, 0.9, 0.3], "optB88-vdW": [3.7, 2.6, 1.7]}}, "TiO₂": {"note": "These take the layer as given, though r²SCAN+rVV10 doesn't show it to stay at 250 or 350 °C.", "cell": "1.46 nm², with 141 atoms in the slab and its layer, 1×1 k-points and a cutoff of 540 eV", "not_searched": ["The clean face's reaction Hf(NMe₂)₄ → Hf(NMe₂)₃* + NMe₂* wasn't searched here."], "whole_molecule": {"held_by": "bonding of its N to the face's Ti and bonding of its Hf to the face's O", "shortest_distances_Å": {"its Hf to the face's O": 2.27, "its N to the face's Ti": 2.17}, "height_of_its_Hf_above_the_undisturbed_layer's_highest_heavy_atom_Å": -0.7, "bader_charge_of_the_bound_molecule_e": 0.2, "binding_energy_eV": {"r²SCAN+rVV10": -1.77, "rev-vdW-DF2": -1.48, "optB88-vdW": -1.91, "HSE06-D3(BJ)": -1.86, "spread": "0.43 eV (24%)"}, "vibrations": "estimated", "desorption": {"log10_prefactor_per_second_at_250_C": 22.2, "log10_rate_constant_per_second": {"r²SCAN+rVV10": [2.5, 6.3, 8.8], "rev-vdW-DF2": [6.0, 9.1, 11.2], "optB88-vdW": [0.9, 5.0, 7.7], "HSE06-D3(BJ)": [1.4, 5.4, 8.1], "spread": [5.1, 4.1, 3.5]}}}, "fastest_reaction_by_r²SCAN+rVV10_at_250_C": {"equation": "O–H* + Hf(NMe₂)₄ → O–Hf(NMe₂)₃* + HNMe₂", "sort": "exchange of its NMe₂ with the face's O–H", "lengths_at_its_top_Å": {"O–H, parting": 1.0, "H–N, forming": 1.99, "Hf–O, forming": 2.41}, "barrier_eV": {"r²SCAN+rVV10": 0.48, "rev-vdW-DF2": 0.57, "optB88-vdW": 0.5, "HSE06-D3(BJ)": 0.53, "spread": "0.09 eV (19%)"}, "top_eV": {"r²SCAN+rVV10": -1.29, "rev-vdW-DF2": -0.91, "optB88-vdW": -1.4, "HSE06-D3(BJ)": -1.33, "spread": "0.49 eV (38%)"}, "reaction_energy_with_the_by_product_in_the_gas_eV": {"r²SCAN+rVV10": -2.52, "rev-vdW-DF2": -2.17, "optB88-vdW": -2.56, "HSE06-D3(BJ)": -2.68, "spread": "0.51 eV (20%)"}, "vibrations": "calculated and estimated", "log10_prefactor_per_second_at_250_C": 11.3}, "log10_rate_of_the_fastest_reaction_per_site_per_second": {"r²SCAN+rVV10": [4.1, 4.0, 2.7], "rev-vdW-DF2": [2.8, 0.9, -0.3], "optB88-vdW": [4.1, 4.1, 3.5], "HSE06-D3(BJ)": [4.1, 4.0, 3.0], "spread": [1.3]}}}, "comparison": {"about": "These are calculated steps on ideal slabs, and no forecast of whether or where a film grows, even where the methods agree. A rule that we built on such steps called 22 of 50 published cases of selective deposition rightly (44%), where always saying “no selectivity” gets 25. What follows comes from the same states as the rates above. The precursor's uptake is how often an empty site gains it for at least a second. Where the bound molecule stays that long, every collision is assumed to count, less any that a calculated saddle before that state turns back. Otherwise it's the collisions times the chance of its likeliest reaction that leaves its central atom there. It has a range where a product can fall back or carry that atom off, or where the whole molecule, if it ignored its neighbours, would fill most sites but leaves within a second, as the further step that uses that state up takes a second or no time. Where r²SCAN+rVV10 has a by-product leave within that second, its calculated exit is the further step, and gives no range. By our own criterion the inhibitor stays where a lone molecule takes the layer's form within 100 s at 100 Pa, and then can't return to the gas within a second. A form that loses an H to a metal, or an acidic one to a bare metallic nitride's N or a metal's adsorbed O (whose hop to the metal is assumed), stays instead unless it's over 0.2 eV uphill in free energy, with that H adsorbed or gone as H₂ at 0.1 Pa, and always where we lack the H's energy. The layer is then taken to be complete, unless heat removes one of its molecules, or takes one over the top of a scission on a metal (other than a β hydrogen's), within a second, which may only thin it, and the precursor then has no rate. Nor has it where a form that wouldn't last crosses such a top, or loses one of two fragments other than H, sooner than it returns to the gas. Otherwise, where no form stays the surface is taken to be clean, though a few molecules may still break there, and where only another form does, whose layer wasn't calculated, the precursor has no rate. A layer is full by our own cut-off on what a further molecule gains, and a missing molecule's site is as it was before the inhibitor came. Further bonds, cross-links and reactions of a molecule's leftover ligands are left out, and only a few sorts of loss were searched. A form that has given off a by-product is assumed not to return, though on a hydroxylated oxide it might, by taking a neighbouring OH's proton.", "the_inhibitor's_fate": {"W(110)": {"note": "These leave out its decomposition, which has no calculated rate.", "r²SCAN+rVV10": ["stays unless it decomposes", "stays unless it decomposes", "stays unless it decomposes"], "rev-vdW-DF2": ["stays unless it decomposes", "stays unless it decomposes", "stays unless it decomposes"], "optB88-vdW": ["stays unless it decomposes", "stays unless it decomposes", "stays unless it decomposes"]}, "TiO₂": {"rev-vdW-DF2": ["thins or decomposes", "thins or decomposes", "thins or decomposes"], "optB88-vdW": ["stays", "thins or decomposes", "thins or decomposes"], "ωB97M-V": ["stays", "thins or decomposes", "thins or decomposes"]}}, "log10_of_the_precursor's_uptake_on_W(110)_over_that_on_TiO₂": {"without the inhibitor": {"r²SCAN+rVV10": [0.0, 0.0, 0.0], "rev-vdW-DF2": [0.0, 0.0, 0.0], "optB88-vdW": [0.0, 0.0, 0.0], "spread": [0.0, 0.0, 0.0]}}, "at_250_C": {"without the inhibitor": "By r²SCAN+rVV10, on W(110) the precursor binds by 4.0 eV and stays, and is assumed to be taken up at every collision, which is an upper limit, as any barrier on its way in is left out. On TiO₂ the precursor is taken up by reacting (O–H* + Hf(NMe₂)₄ → O–Hf(NMe₂)₃* + HNMe₂), at about 10^4 s⁻¹. Its calculated uptake is within tenfold on the two by all 3 methods. It's over 1 s⁻¹ on both by all 3 methods."}}}